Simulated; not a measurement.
{"formula": "Ti2RuPdSb2", "space_group": "I-42d", "property": "Mössbauer parameters", "of": {"nucleus": "99Ru"}, "method": {"name": "r²SCAN", "program": "dft", "known_error": "In our tests its isomer shifts missed 11 measured ones by 0.06 mm/s on average, of a range of 1.9."}, "notes": ["The parameters are for atoms at rest. Velocities are for the γ ray of 89.4 keV. The coupling is eQVzz, for the excited level's tabulated quadrupole moment Q of +231 mb (Stone, IAEA, INDC(NDS)-0833, 2021).", "The isomer shift is against Ru metal, from the density at the nucleus by a straight line that is fitted to the measured shifts of 11 sites. Four of those are complex ions, which we calculated in salts of our own choice. We haven't compared this nucleus's calculated couplings with measured ones.", "Spin–orbit coupling is left out, which can move the gradients at and beside Sb. In our tests it moved some heavy elements' by next to nothing, and Bi's in Bi₂Se₃ by over half."], "caution": "The crystal's structure or ground state is in some doubt; see the notes after the results.", "structure": {"cell": {"a": 6.149, "c": 12.252}, "sites": [["Ti", "8d", 0.239, 0.25, 0.125], ["Ru", "4a", 0, 0, 0], ["Pd", "4b", 0, 0, 0.5], ["Sb", "8d", 0.7522, 0.25, 0.125]], "relaxed_in": "r²SCAN", "starting_structure": "a calculated one from the Open Quantum Materials Database"}, "values": {"sites": {"Ru": {"isomer_shift_mm_per_s": -0.24, "quadrupole_coupling_mm_per_s": 0.06, "Vzz_1e21_V_per_m2": 0.73, "asymmetry": 0, "Vzz_axis": "along c"}}}, "ground_state": {"method": "r²SCAN", "program": "dft", "energy_above_hull_meV_per_atom": 0, "magnetic_order": "none"}, "notes_on_the_results": {"notes": ["By Löwdin's projections, Ru's d orbitals hold 7.60 electrons, and dxy + dx²−y² − (dxz + dyz)/2 − dz² is +0.02, with z along the axis of Vzz. These counts move charge from anions to cations, so they compare only between sites with like neighbours, and to about 0.03 electron. A positive imbalance makes Vzz more positive, but uneven p orbitals, which aren't counted, often outweigh it.", "The remaining notes are on the crystal's structure and ground state.", "Without spin–orbit coupling, a narrow gap in r²SCAN of a compound of Sb, Te, Hg or Tl can be too wide as well as too narrow."]}, "run_times": {"this_property": ["r²SCAN single point with electric field gradients (12 atoms, 200 k-points): 21 s on 4 vCPUs (AMD EPYC).", "r²SCAN single point (12 atoms, 200 k-points): 27 s on 4 vCPUs (AMD EPYC).", "Together these used 3.2 vCPU-minutes."]}}